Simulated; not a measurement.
{"formula": "Co3Ni2", "space_group": "P4/mmm", "property": "relaxed structure and formation energy", "method": {"name": "r²SCAN", "program": "dft", "known_error": "On magnetic metals in our tests, it missed measured formation enthalpies by 0.08 eV per atom and volumes by 2% on average. Its competing phases and elements may have used one too. Put on one zero, their energies agreed within 0.13 meV per atom in nine of ten, but about one magnetic run in fifty ended in another state."}, "notes": ["A learned potential took the relaxation's first steps, and DFT finished it. No distortion of lower symmetry was looked for, except any that an order of spins or orbitals brings, so the crystal may be unstable against one.", "The hull is built from a list of measured and predicted phases of these elements, in the same method. Most of those were relaxed by a learned potential and then loosely by DFT, which in a few left the potential's cell as it was.", "In our tests the cohesive energies of 22 transition metals missed by 0.4 eV per atom on average, and a compound carries its elements' errors in proportion.", "The states at the Fermi level are averaged over about 0.1 eV.", "A label such as Co1 counts that element's sites, in the structure's order.", "The formation energy is relative to ferromagnetic fcc Co (lower in r²SCAN than its usual form) and ferromagnetic fcc Ni.", "Our list of phases has no other structure of this formula, so none was compared.", "r²SCAN puts the magnetic metals Cr, Fe and Co too low in energy beside many of their compounds, so one that has been made can seem unstable, most of all where that element is among its competing phases. In our tests, the formation energies of CoSb, Co₂P, Zr₂Co, HfCo₂, FeGe, FeSi and Cr₃Si lay about 0.1 to 0.2 eV per atom above measured ones, but those of Pt's alloys with Cr or Fe (CrPt₃, FePt, FePt₃ and Fe₃Pt) lay about as far below.", "r²SCAN can give a metal moments that are too large, or that the real one lacks, and can choose the wrong order."], "values": {"formation_energy_eV_per_atom": -0.003, "energy_above_hull_meV_per_atom": 20, "cohesive_energy_eV_per_atom": 4.7, "band_gap_eV": 0.0, "states_at_fermi_level_per_eV_per_atom": 0.68, "unenhanced_sommerfeld_coefficient_mJ_per_K2_per_mol_of_atoms": 1.59, "density_g_per_cm3": 9.16, "volume_Å3_per_atom": 10.67, "magnetic_order": "ferromagnetic", "kind_of_order_is_decided_in_this_method": true, "net_moment_μB_per_formula_unit": 6.99, "dimensions_of_bonding": 3, "is_polar": false, "nearest_neighbours_Å": {"Co–Co": 2.45, "Ni–Ni": 2.45}, "neighbours": {"Co1": "4 Co at 2.45 Å and 8 Ni at 2.49 Å [cuboctahedron]", "Co2": "12 Co (4 at 2.45 and 8 at 2.47 Å) [cuboctahedron]", "Co3": "4 Co at 2.45 Å and 8 Ni at 2.49 Å [cuboctahedron]", "Co4": "8 Co (4 at 2.45 and 4 at 2.47 Å) and 4 Ni at 2.49 Å [cuboctahedron]", "Ni1": "4 Ni at 2.45 Å and 8 Co at 2.49 Å [cuboctahedron]", "Ni2": "4 Ni at 2.45 Å and 8 Co at 2.49 Å [cuboctahedron]"}, "lowest_mixture_of_other_formulas": [{"formula": "CoNi", "space_group": "Pmma", "share_of_atoms": 0.6, "formation_energy_eV_per_atom": -0.024, "structure_is_from": "our own calculations"}, {"formula": "Co3Ni", "space_group": "P6_3/mmc", "share_of_atoms": 0.4, "formation_energy_eV_per_atom": -0.021, "structure_is_from": "the Materials Project"}], "energy_above_that_mixture_meV_per_atom": 20}, "measured": ["Measured on Co0.6Ni0.4 (alloy, Fm-3m): saturation moment per atom 1.33 μB."], "structure": {"cell": {"a": 2.445, "c": 17.845}, "sites": [["Co", "1a", 0, 0, 0], ["Co", "1d", 0.5, 0.5, 0.5], ["Co", "2g", 0, 0, 0.2006], ["Co", "2g", 0, 0, 0.401], ["Ni", "2h", 0.5, 0.5, 0.1004], ["Ni", "2h", 0.5, 0.5, 0.3008]], "relaxed_in": "r²SCAN", "before_relaxation": {"source": "a guess, made by putting other elements into another crystal's structure, and relaxing or resizing it with learned potentials", "space_group": "P4/mmm", "cell": {"a": 2.446, "c": 17.793}, "sites": [["Co", "1a", 0, 0, 0], ["Co", "1d", 0.5, 0.5, 0.5], ["Co", "2g", 0, 0, 0.2002], ["Co", "2g", 0, 0, 0.4006], ["Ni", "2h", 0.5, 0.5, 0.1001], ["Ni", "2h", 0.5, 0.5, 0.3002]]}}, "notes_on_the_results": {"notes": ["The relaxed crystal is itself among the listed phases, one built by analogy with a form of Fe₃Ni₂."]}, "run_times": {"relaxation_and_ground_state": ["The learned potential PET-OMat, first guess at the structure, which DFT may not use (10 atoms): 7 s on 4 vCPUs (AMD EPYC).", "r²SCAN single point, 16 runs (10 atoms): from 8 s (98 k-points, spin-polarised) to 52 s (784 k-points, spin-polarised) on 4 vCPUs, summing to 6.3 min.", "r²SCAN single point, 22 runs (spin-polarised, light settings): from 19 s (20 atoms, 256 k-points) to 51 s (40 atoms, 128 k-points) on 16 vCPUs (AMD EPYC), summing to 12 min.", "r²SCAN relaxation, 5 runs (spin-polarised): from 19 s (10 atoms, 484 k-points, 6 steps) to 4.3 min (40 atoms, 108 k-points, 8 steps) on 16 vCPUs (AMD EPYC), summing to 6.3 min.", "r²SCAN single point, with its SCF unconverged, 10 runs (10 atoms, 484 k-points, spin-polarised, light settings): 94 s to 4.0 min each on 4 vCPUs, summing to 23 min.", "r²SCAN single point, 12 runs (10 atoms, 484 k-points, spin-polarised, light settings): 68 s to 3.5 min each on 16 vCPUs (AMD EPYC), summing to 22 min.", "r²SCAN single point, 8 runs (10 atoms, 484 k-points, spin-polarised, light settings): 68 s to 1.9 min each on 4 vCPUs, summing to 11 min.", "r²SCAN single point with band energies (10 atoms, 784 k-points, bands at 238 k-points, spin-polarised): 24 s on 16 vCPUs (AMD EPYC).", "Together these used 14 vCPU-hours."]}}